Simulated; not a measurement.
{"formula": "Co(NH3)2Cl2", "space_group": "C2/m", "property": "lattice thermal conductivity", "of": {"temperature_K": 600}, "method": {"name": "the phonons' Boltzmann equation with three-phonon, four-phonon and isotope scattering but none by spins, and wave-like tunnelling between branches, on forces from r²SCAN+U+rVV10", "program": "The DFT code, phono3py 4.13 and FourPhonon 1.3, with our own scripts for the force constants", "known_error": "In our tests near 300 K, some in PBEsol, crystals that were too anharmonic for this method or had imaginary modes came out at 0.3 to 4 times the measured value."}, "notes": ["The forces are those of the antiferromagnetic state that was calculated, at 0 K. Heat that the spins carry is left out, and so is their scattering of phonons. That scattering would lower the lattice's part, above all where the spins are disordered. In our test at 300 K, MnF₂, MnO and MnTe, and NiO and Fe₂O₃ with a U, came out at 0.7 to 1.4 times their measured conductivities, but Cr₂O₃ at 3.4 times.", "An element's sites are numbered in the order in which the structure lists them.", "Wavevectors q are in the reciprocal axes of the conventional cell.", "The remaining notes are on the crystal's structure and ground state.", "In our tests on oxides, the gap in r²SCAN with a U missed measured ones by 0.5 eV on average, and was about as often too wide as too narrow.", "r²SCAN+U+rVV10 can choose the wrong magnetic order, or give one to a crystal that really has none.", "With a U, an order of the d orbitals can distort a crystal far more than it really does."], "caution": "Some of these results are doubtful; see the notes after them.", "structure": {"cell": {"a": 11.181, "b": 7.393, "c": 7.931, "beta": 134.55}, "sites": [["Co", "4i", 0.2461, 0, 0.495], ["N", "4i", 0.2326, 0, 0.22], ["N", "4i", 0.2352, 0, 0.747], ["H", "4i", 0.3471, 0, 0.276], ["H", "4i", 0.3502, 0, 0.9168], ["H", "8j", 0.1691, 0.1094, 0.1118], ["H", "8j", 0.1721, 0.1094, 0.7304], ["Cl", "8j", 0.0342, 0.259, 0.2827]], "relaxed_in": "r²SCAN+U+rVV10 (U = 2.3 eV on Co)", "starting_structure": "a measured one, of the deuterated compound, from the Crystallography Open Database"}, "values": {"conductivity_W_per_m_K": null}, "ground_state": {"method": "r²SCAN+U+rVV10", "program": "dft", "energy_above_hull_meV_per_atom": 0, "magnetic_order": "antiferromagnetic"}, "notes_on_the_results": {"notes": ["The conductivity isn't settled, since at 600 K the calculated widths of its phonons are on average 94.5% of their frequencies, counting none as over 100%, and we trust this perturbation theory only up to 8%. Without four-phonon scattering, whose calculated rates are unsure once they are so high, the mean width would be 11.5%. The fitted force constants give no imaginary phonon.", "Much of the heat would pass by tunnelling between modes, which this method overestimates in a crystal of weakly bound layers, chains or molecules. The solution itself came to 1.05 W/(m K), as a mean over directions. That and the figures below may be far off, and count as no values. In our tests, crystals that were too anharmonic mostly came out at 0.4 to 0.9 times their measured conductivities, but CuI at 4 times. The force constants were fitted to the forces in 36 randomly displaced supercells, with Born charges found by perturbation theory with PBEsol+U, on the crystal as relaxed in that, with a U of 3.32 eV on Co.", "By direction, the solution came to 1.00 W/(m K) along a, 1.17 along b and 0.51 along c, and its principal values are 0.51, 1.17 and 1.46. The lowest lies along c. The lowest isn't settled, since much of it is tunnelling between modes, which this method overestimates across weakly bound layers or chains. The middle principal value, 1.17, may be too high, since 100% of it is tunnelling between modes, which this method overestimates across weakly bound chains or molecules.", "The heat capacity is 2.64 MJ/(m³ K). In displacements as large as classical thermal motion's, the cubic forces are 24% of the harmonic ones. The strongest bonds set that figure, which says little of a loosely held atom. Over all the modes, most of which carry little heat, the phonons' widths are on average 94.5% of their frequencies, and would be 11.5% without four-phonon scattering. Four-phonon collisions make 94% of the scattering of those that carry the heat.", "Half of the heat is carried by phonons below 45 cm⁻¹, and nine tenths below 437, in a spectrum that reaches 3523 and whose widest gap runs from 1693 to 3393. Half is carried by free paths of over 0.03 nm, in modes that hold 0.83% of the heat capacity. Half is carried by phonons that are faster than 2.3 km/s, and half by those that live longer than 0.02 ps. These medians follow whichever modes still carry the heat, so more scattering can raise them.", "By frequency, in steps of 100 cm⁻¹ from zero, the shares of the heat are 71, 1, 6, 9, 6, 1 and 2%, with 4% above 700. By branch, counted from the lowest at each wavevector, the first 6 carry 17, 17, 35, 1, 0 and 0%, and the other 60 together 29%.", "These are the 8 modes with the largest shares of the heat on this mesh of 350 wavevectors, each with its number of equivalent wavevectors, its frequency, speed and lifetime, and their joint share: branch 3 at q = (1/5, 0, 0), ×2, 32 cm⁻¹, 3.6 km/s, 0.10 ps, 10.8%; branch 3 at q = (1/5, 0, −1/5), ×2, 33 cm⁻¹, 3.7 km/s, 0.08 ps, 9.5%; branch 1 at q = (0, 0, 1/5), ×2, 21 cm⁻¹, 1.7 km/s, 0.15 ps, 3.0%; branch 3 at q = (0, 1/7, 0), ×2, 31 cm⁻¹, 4.8 km/s, 0.02 ps, 2.7%; branch 3 at q = (2/5, 0, 0), ×2, 59 cm⁻¹, 2.7 km/s, 0.07 ps, 2.5%; branch 1 at q = (2/5, 0, −1/5), ×2, 18 cm⁻¹, 1.6 km/s, 0.12 ps, 2.3%; branch 3 at q = (0, 0, 1/5), ×2, 50 cm⁻¹, 3.9 km/s, 0.02 ps, 1.8%; branch 2 at q = (2/5, 1/7, −1/5), ×4, 34 cm⁻¹, 2.4 km/s, 0.02 ps, 1.7%. The modes nearest Γ also stand for the longer waves that the mesh misses, so their shares, and those of the lowest frequencies, depend on the mesh. The four-phonon rates are sampled at random, so the lifetime and share of a mode that is scattered mostly that way can be far off.", "It would be 52% higher without four-phonon scattering, the same with one isotope of each element, and the same by relaxation times, which treat every collision as resisting the flow. Tunnelling between modes gives 100% of it, or 1.0 W/(m K), which is left out of the shares of the heat above. In grains of 100 nm, whose walls scatter every phonon, it is 1.05 W/(m K), or 100% as much. That includes 1.0 W/(m K) of tunnelling, which was calculated again with the walls' scattering added to the modes' widths. Of the heat in those grains, tunnelling aside, half is carried below 45 cm⁻¹ and nine tenths below 437, and the lowest three branches carry 69%. Tunnelling isn't calculated again for the mean values without four-phonon scattering and with one isotope of each element, but is held at 1.0 W/(m K).", "By the fitted force constants, the lowest optical mode at Γ is 84 cm⁻¹, with 67% of its kinetic energy on Cl and 24% on N (12% on N1 and 11% on N2); and the lowest mode of the waves that double the cell, at q = (1, 0, 1/2), is 36 cm⁻¹, with 43% of its kinetic energy on Cl, 40% on Co and 14% on N. Under 40 cm⁻¹ the fit can be off by tens of cm⁻¹, and can hide a weak instability. A mode can be low because its atoms are heavy, so these shares needn't show which atom is held most loosely.", "At 600 K its phonons are strongly damped. Heat then also shifts their frequencies, which is left out, and can change the value by a third or more. The widths and the four-phonon share may be too high, and the conductivity too low, since the crystal has stiff bonds, with phonons up to 3523 cm⁻¹, and where such bonds swing, as in a molecular ion, this method can overstate four-phonon scattering. Hydrogen's zero-point motion is large, and its effect on the force constants is left out. In our test, r²SCAN gave LiH 1.5 times its measured conductivity, and NaH 3 times a pressed pellet's.", "In its harmonic spectrum, by frozen waves, a mode at Γ or on the zone's boundary is too soft, beside the calculation's noise, to be sure of its frequency or that it's real.", "The remaining notes are on the crystal's structure and ground state.", "The crystal's structure is within 0.1 Å of space group Imma.", "The crystal's relaxation began in space group Imma with 22 atoms in the primitive cell, and didn't keep that symmetry.", "The lowest calculated mixture of competing phases rests on the fitted energy of Co, with which that metal's compounds are usually off by 0.1 eV for each of its atoms, and seldom by over 0.3. Alloys and other metal-rich compounds of Co are left out in r²SCAN+U+rVV10, and one of them might lower the mixture."]}, "run_times": {"this_property": ["Drawing of randomly displaced supercells: 3 s on 4 vCPUs (AMD EPYC).", "r²SCAN+U+rVV10 single point, 40 runs (spin-polarised): from 26 s (132 atoms, 4 k-points) to 6.1 min (176 atoms, 4 k-points) on 16 vCPUs (AMD EPYC), summing to 60 min.", "PBEsol+U single point, 2 runs (44 atoms, 3×3×3 k-mesh, spin-polarised): 9 s each on 16 vCPUs (AMD EPYC).", "PBEsol+U search for the lowest filling of the orbitals (44 atoms, 8 k-points, spin-polarised, light settings): 2.4 min on 4 vCPUs (AMD EPYC).", "PBEsol+U relaxation, 2 runs (44 atoms, spin-polarised): 23 s (90 k-points, 2 steps) and 26 s (3×3×3 k-mesh, 8 steps) on 16 vCPUs (AMD EPYC).", "PBEsol+U single point with band energies, 3 runs (44 atoms, 90 k-points, spin-polarised): from 12 s (bands at 23 k-points) to 32 s (bands at 66 k-points) on 16 vCPUs (AMD EPYC), summing to 69 s.", "PBEsol+U DFPT permittivity and Born charges with their ground state (44 atoms, 36 k-points, 144-point k-mesh for the field's response in a reduced basis, spin-polarised): 5.2 min on 16 vCPUs (AMD EPYC).", "phono3py and FourPhonon, phonon Boltzmann transport with three-phonon scattering and randomly sampled four-phonon processes, after a fit of force constants to given forces (22 atoms, 350 three-phonon q-points): 6.8 min on 16 vCPUs (Intel Xeon).", "Together these used 20 vCPU-hours."]}}